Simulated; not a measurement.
{"formula": "Mn4GeSe8", "space_group": "R-3m", "property": "magnetocrystalline anisotropy and orbital moments", "method": {"name": "r²SCAN with spin–orbit coupling, in the projected form, by second variation, summed by tetrahedra, without the spins' canting", "program": "dft", "known_error": "On 20 ferromagnetic metals in our tests, given their measured structures and orders, it had the measured easy direction for 16 and the anisotropy constant within a factor of two for 10, but another order can reverse its sign. r²SCAN has no unique form for spins that can tilt. On 60 random magnets with small cells, in the DFT code but with smearing, older PAW data and coarser k-meshes, the spin–orbit part in its multicollinear form, which we trust less, differed from the projected form's by a median of 21%, and had the other sign for 6."}, "notes": ["These values belong to the calculated collinear order, which may well not be the real one, and another order would have others.", "The anisotropy is for 0 K, and includes the dipolar energy. We haven't tested the orbital moments against measurements.", "An element's sites are numbered as they come in the structure.", "The remaining notes are on the crystal's structure and ground state.", "Without a U, r²SCAN can turn an insulating sulfide or selenide with moments into a metal, as r²SCAN did GaV₄S₈ in our tests, though most such metals had no gap in HSE06 either.", "r²SCAN can give a metal moments that are too large, or that the real one lacks, and can choose the wrong order."], "caution": "Some of these results are doubtful; see the notes after them.", "structure": {"cell": {"a": 7.327, "c": 18.818}, "sites": [["Mn", "3a", 0, 0, 0], ["Mn", "9e", 0.5, 0, 0], ["Ge", "3b", 0, 0, 0.5], ["Se", "6c", 0, 0, 0.2605], ["Se", "18h", 0.1634, 0.8366, 0.5906]], "relaxed_in": "r²SCAN", "starting_structure": "a calculated one from the Alexandria database"}, "values": {"anisotropy_constant_MJ_per_m3": -0.054, "anisotropy_energy_meV_per_magnetic_atom": -0.024, "easy_plane_at_right_angles_to": "c", "direction_is_clear_of_the_k_point_error": false, "spin_magnetisation_T": 0.56, "orbital_moments_μB": {"spins along c": {"Mn1": 0.022, "Mn2": 0.027, "Ge": -0.003, "Se1": 0.014, "Se2": 0.013}, "spins along a": {"Mn1": 0.022, "Mn2": 0.025, "Ge": -0.004, "Se1": 0.019, "Se2": 0.015}}}, "ground_state": {"method": "r²SCAN", "program": "dft", "energy_above_hull_meV_per_atom": 57, "magnetic_order": "ferromagnetic"}, "notes_on_the_results": {"notes": ["Spin–orbit coupling is added to the collinear state by second variation. In r²SCAN the spin moments within atomic spheres are Mn1 4.09, Mn2 3.52, Ge 0.04, Se1 −0.18, Se2 −0.14 μB.", "The spins come out lying in the plane at right angles to c. Along c they cost 0.0244 meV per magnetic atom more, so K = −0.054 MJ/m³, to within about 0.033 from the k-points and how they are summed. K is too near its error, so which direction is easier isn't settled.", "In meV per magnetic atom, the energy along a less that along c is made of +0.035 from spin–orbit coupling in second variation with smearing, +0.001 from removing the smearing and −0.060 from the dipolar fields between the atoms (without a sample's shape). Half the change in each element's spin–orbit energy is Mn +0.043, Ge +0.005, Se −0.008. That splits what two elements cause together equally between them, and would add up to the first part if second order were exact.", "Orbital moments are means over a site's atoms, projected on orthogonalised (Löwdin) atomic orbitals, in second variation, and positive where parallel to the atom's spin.", "The anisotropy field 2|K|/M would be 0.241 T, but no field, magnetic hardness or energy product is given as a value, since K's sign isn't settled.", "The dipolar part is summed over the spin density of the run without spin–orbit coupling. It leaves out each atom's field on itself, taking an atom to be all the points that lie nearest to it. With touching spheres as the atoms, it would be −0.059 meV per magnetic atom, in place of −0.060.", "In its projected form, r²SCAN sees the spin density only along the direction that is being tested, so a tilt of the spins away from that direction has no exchange field. Symmetry lets the spins cant when they lie along some of these directions. The projected form leaves out the energy of that canting, which can exceed the whole anisotropy, and reverse its sign.", "The finest k-mesh has 1,000 points. The directions' energies are summed on it by tetrahedra, which have no smearing but converge more slowly with the k-mesh. The density, the spin and orbital moments and the elements' shares have a Gaussian smearing of 0.1 eV. The PAW data and the cutoff, of 528 eV, are the defaults of the DFT code.", "The remaining notes are on the crystal's structure and ground state.", "Another structure of this formula, one built by analogy with a form of GeV₄Se₈, in space group F-43m, lies 7 meV per atom below the crystal.", "The Mn ions lie on a symmetry axis and, by a rough count from the net moment, may have their d level partly filled, and no run started from a Jahn–Teller distortion that alternates from ion to ion. So r²SCAN could have missed a gap that needs such a distortion, or an order of the orbitals or charges."]}, "run_times": {"this_property": ["r²SCAN single point (13 atoms, 5×5×5 k-mesh, spin-polarised): 26 s on 4 vCPUs (Intel Xeon).", "NumPy and SciPy, dipolar sum over the spin density: 9 s on 4 vCPUs (Intel Xeon).", "r²SCAN single point with force-theorem magnetic anisotropy, continued from the converged state (13 atoms, 5×5×5 k-mesh, 10×10×10 k-mesh for the non-self-consistent bands, spin-polarised): 3.4 min on 4 vCPUs (Intel Xeon).", "Together these used 16 vCPU-minutes."]}}